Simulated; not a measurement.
{"material": "A free film of polar orthorhombic (Pca2₁) ZrO2 with (001) faces, 6 layers of cations thick, at its crystal's own lattice, with 2 × (NH3 taken up) on each face of the cell", "series": ["A free film of polar orthorhombic (Pca2₁) ZrO2 with (001) faces, 6 layers of cations thick, at its crystal's own lattice, with both faces ended alike. What changes is the ending.", "A free film of a compound in the phase polar orthorhombic (Pca2₁) with (001) faces, 6 layers of cations thick, at its crystal's own lattice, with 2 × (NH3 taken up) on each face of the cell. What changes is the compound.", "A free film of ZrO2 with faces that come from the fluorite cube's {100}, 6 layers of cations thick, at its crystal's own lattice, with 2 × (NH3 taken up) on each face of the cell. What changes is the phase and its face.", "A free film of polar orthorhombic (Pca2₁) ZrO2 with (001) faces, 6 layers of cations thick, at its crystal's own lattice, with n × (NH3 taken up) on each face of the cell. What changes is the number n."], "method": "Plane-wave PAW DFT in VASP 6.6.1, with static nuclei and a 600 eV cutoff, on a neutral periodic film of Zr12O24H12N4 with 14 Å of vacuum and a dipole correction. It was cut from the crystal's r²SCAN+rVV10 structure (indexed on a cell of 5.273, 5.062 and 5.085 Å at 90.0°, 90.0° and 90.0°), with a face of 5.062 × 5.273 Å at 90.0°. Energies are on a 2×2 k-mesh that is shifted off Γ. Levels are on a 2×2 one with Γ, which can miss a band's edge, and so are HSE06's energies, as differences from r²SCAN+rVV10's. One-shot HSE06 is HSE06's energy and levels on r²SCAN+rVV10's orbitals, without self-consistency. There is no vibrational energy, substrate or electrode. The learned potential PET-MAD, with an electrostatic term of ours, relaxed 1358 arrangements of a face on 1 cut of the crystal, with the inside held, and then 75 whole films. It also relaxed 1 start made from the forms that like films take at another thickness or strain, in a smaller cell or in a like compound. This film comes from such a start. With steps from PET-MAD, r²SCAN+rVV10 relaxed 5 structures, and this is the lowest. The others ended +0.45, +0.45, +0.48 and +0.50 eV from it. One that only DFT keeps may have little or no barrier against leaving its phase. No larger cell was searched, and no other phase unless this film or a like one fell into it. Every atom was free, with no symmetry. The other functionals' values are single points on that structure and on its crystal's. By our own marks, a film keeps its phase if at most a twentieth of its middle layers' bonds break, as few are new, and as vectors they lie within 0.35 Å of the crystal's on average. A bond that moves by over 1.2 Å counts as broken.", "known_errors": ["r²SCAN+rVV10's adsorption energies of water, with no vibrations, against 10 heats measured on oxides' powders: 39% off on average (our mark is 25%), and 10 are too large in size; the changes between them are 59% off (mark 50%), and 26 of 33 go the right way. This missed our marks.", "r²SCAN+rVV10's adsorption energies of water and ammonia, with no vibrations, against 6 from thermal desorption off single faces of TiO2 and MgO: 24% off on average (our mark is 25%), and 5 are too large in size; the changes between them are 40% off (mark 50%), and 6 of 6 go the right way. This met our marks.", "r²SCAN+rVV10's surface energies with water, against 7 measured on powders: 62% off on average (our mark is 25%), and 0 are too large in size; the changes between them are 92% off (mark 50%), and 13 of 17 go the right way. This missed our marks.", "The crystals' ionisation energies in HSE06, one-shot or self-consistent, against 9 from photoemission on oxides and GaN: 7% off on average (our mark is 10%), and 3 are too large in size; the changes between them are 71% off (mark 50%), and 24 of 27 go the right way. This missed our marks.", "A search with twice the effort, from another seed, found a lower form, by over 0.02 J/m², in 3 of 34 films with an ending or moved ions that keep their phase. The largest gain was 0.09 J/m², or 8% of their mean surface energy.", "The records give the forms so found, but a film with no such start may have missed as much.", "With hydrogen on the faces, the levels depend on which of several nearly tied arrangements is lowest. In 33 of our first 94 watered films with several forms, those within 0.1 eV of each other differed by over 0.5 eV in the vacuum's step, and by up to 1.9 eV, or 30% of an ionisation energy.", "In PBEsol, Quantum ESPRESSO's energies for each area differ from VASP's by 1.1% on average, in 82 of our bare films.", "On average over the 319 of our bare ZrO2 films that had both, one-shot HSE06 differs from self-consistent HSE06 by 0.2% in the energy for each area, +0.05 eV (+0.6%) in the ionisation energy and +0.12 eV (+2.4%) in the gap."], "doubts": ["Some of these results are doubtful; see the notes after them."], "thickness_at_the_crystal's_density_nm": 1.53, "r²SCAN+rVV10_phase": "Of the 42 bonds that its middle has as cut, it has broken 8, and it has made 2 new. As vectors they lie 0.75 Å from the crystal's. The coordination there is 6.8. So it has left its phase, as it was cut. Of the compound's crystals that we calculated, each turned and strained to fit, the nearest to its middle is monoclinic (P2₁/c), with the atoms a root-mean-square 0.04 Å off, and the next is non-polar orthorhombic (Pbcn), at 0.40 Å.", "energies": {"about": "The film's energy over that of its crystal and the gases, for the area of its two faces, so it's their mean. The cell takes up 4 NH3, as free molecules at 0 K.", "excess_energy_J_per_m2": {"r²SCAN+rVV10": 0.516, "r²SCAN": 0.484, "PBEsol": 0.283, "LDA": -0.03, "one-shot HSE06": 0.518, "HSE06": 0.51, "spread_as_percent_of_the_main_value": 106}, "the_compound's_usual_phase": "monoclinic (P2₁/c)", "the_film's_energy_over_that_phase's_crystal_and_the_gases_meV_per_cation": {"r²SCAN+rVV10": 178.0, "r²SCAN": 184.4, "PBEsol": 130.8, "LDA": 31.8, "one-shot HSE06": 206.1, "HSE06": 204.3}, "its_own_crystal's_part_of_that_meV_per_cation": {"r²SCAN+rVV10": 34.8, "r²SCAN": 50.0, "PBEsol": 52.3, "LDA": 40.1, "one-shot HSE06": 62.4, "HSE06": 62.7}, "coverage": "7.49 × (NH3 taken up) per nm²", "energy_of_the_change_from_the_bare_film_eV": {"for": "each (NH3 taken up)", "r²SCAN+rVV10": -1.005, "r²SCAN": -0.785, "PBEsol": -0.909, "LDA": -1.439, "one-shot HSE06": -0.632, "HSE06": -0.638, "methods_agree_on_the_sign": "yes"}}, "r²SCAN+rVV10_stress": {"about": "The film's stress beyond its crystal's, as the mean of its two faces. It's positive where a face would shrink, and x is along the cell's first axis.", "excess_stress_N_per_m": {"xx": -9.06, "yy": -3.44, "xy": 0.01}}, "r²SCAN+rVV10_polarisation": {"the_crystal's_bound_charge_by_formal_charges": "0.91 e on each face of the cell (55 μC/cm²), positive on the bottom"}, "levels_eV": {"the_top's_vacuum_over_the_bottom's": {"r²SCAN+rVV10": 0.0, "r²SCAN": 0.0, "PBEsol": 0.0, "LDA": 0.0, "HSE06": 0.0}, "about_the_edges": "Against the vacuum beside each face. The film's own edges are its last filled and first empty levels, wherever in the film they lie.", "the_film's_own_edges": {"r²SCAN+rVV10": {"top": {"ionisation_energy": 4.39, "electron_affinity": 0.47}, "bottom": {"ionisation_energy": 4.39, "electron_affinity": 0.48}, "gap": 3.91}, "one-shot HSE06": {"top": {"ionisation_energy": 5.12, "electron_affinity": 0.56}, "bottom": {"ionisation_energy": 5.12, "electron_affinity": 0.56}, "gap": 4.56}, "HSE06": {"top": {"ionisation_energy": 5.03, "electron_affinity": 0.58}, "bottom": {"ionisation_energy": 5.04, "electron_affinity": 0.58}, "gap": 4.45}}, "a_triplet's_energy_over_this_state_in_r²SCAN+rVV10": "about 4.5. "}, "r²SCAN+rVV10_structure": {"about": "Coordinations are Hoppe's effective ones, with their weighted bond lengths. An anion's charge is Bader's, with its hydrogens'. A face's anions are those down to 1.2 Å under its outer layer of cations.", "space_group_within_0.05_A": "P2_1/c", "its_cut_leaves_two_like_faces": false, "the_crystal": {"coordination": 6.8, "bond_A": 2.148, "bader_charge_e": 2.68, "anions": ["4 O on 3 cations at 2.12 Å, -1.33 e", "4 O on 4 cations at 2.19 Å, -1.35 e"]}, "layers_of_cations_from_the_top": {"coordination": [6.5, 6.8, 6.8, 6.8, 6.8, 6.5], "bond_A": [2.149, 2.127, 2.129, 2.129, 2.127, 2.149], "bader_charge_e": [2.61, 2.67, 2.67, 2.67, 2.67, 2.61]}, "spacings_between_them_A": [2.288, 2.848, 2.313, 2.847, 2.288], "their_changes_from_the_crystal's_percent": [-10.0, 12.0, -9.0, 12.0, -10.0], "each_face's_anions_and_any_foreign_ones_inside": {"top": ["2 NH3 on 1 cation at 2.37 Å, +0.04 e", "2 O on 2 cations at 2.04 Å, -1.29 e", "2 O on 4 cations at 2.22 Å, -1.37 e"], "bottom": ["2 NH3 on 1 cation at 2.37 Å, +0.04 e", "2 O on 2 cations at 2.04 Å, -1.29 e", "2 O on 4 cations at 2.22 Å, -1.37 e"]}, "cell_A": [[5.062, 0.0, 0.0], [0.0, 5.273, 0.0], [0.0, 0.0, 32.2]], "fractional_positions": {"H": "0.8210 0.8037 0.7834; 0.1778 0.3037 0.7833; 0.7828 0.5286 0.7599; 0.2161 0.0287 0.7599; 0.0806 0.6769 0.7571; 0.9183 0.1769 0.7571; 0.5808 0.3232 0.2430; 0.4184 0.8232 0.2429; 0.7162 0.9715 0.2401; 0.2829 0.4713 0.2401; 0.6780 0.6964 0.2167; 0.3213 0.1963 0.2166", "N": "0.8789 0.6981 0.7588; 0.1200 0.1981 0.7588; 0.3791 0.3019 0.2412; 0.6201 0.8020 0.2412", "O": "0.6077 0.1727 0.7268; 0.3911 0.6728 0.7268; 0.0121 0.0916 0.6691; 0.9868 0.5916 0.6691; 0.4945 0.0738 0.6505; 0.5044 0.5738 0.6505; 0.9148 0.9981 0.5913; 0.0839 0.4982 0.5913; 0.4134 0.8379 0.5688; 0.5858 0.3380 0.5688; 0.9933 0.7614 0.5080; 0.0057 0.2614 0.5080; 0.5058 0.7388 0.4920; 0.4933 0.2389 0.4920; 0.9133 0.1622 0.4312; 0.0856 0.6623 0.4311; 0.4151 0.0020 0.4087; 0.5841 0.5021 0.4087; 0.9946 0.9264 0.3495; 0.0045 0.4263 0.3495; 0.5122 0.9086 0.3309; 0.4869 0.4086 0.3309; 0.1080 0.8273 0.2732; 0.8913 0.3275 0.2732", "Zr": "0.3093 0.3396 0.6954; 0.6896 0.8396 0.6954; 0.2044 0.8281 0.6243; 0.7945 0.3281 0.6243; 0.7080 0.0051 0.5359; 0.2911 0.5051 0.5359; 0.2080 0.9951 0.4641; 0.7911 0.4951 0.4641; 0.7045 0.1720 0.3757; 0.2946 0.6720 0.3756; 0.8093 0.6606 0.3046; 0.1897 0.1605 0.3046"}}, "notes_on_the_results": {"doubts": ["The first empty level of the film lies so near the vacuum's that it may be a state of the vacuum.", "This film has left the phase that it was cut from, so its values are those of the lowest form that was found, and its energy for each area isn't that phase's surface energy. ", "The bare film leaves this phase, so the energy of the change from it includes that, and is only rough. "]}, "run_times": ["a crystal's r²SCAN+rVV10 relaxation in VASP, with steps from PET-MAD, 10 runs (12 to 24 atoms): 274 to 1,537 s each on 16 vCPUs (AMD EPYC, Intel Xeon).", "a search of the faces with the learned potential PET-MAD, 5 runs (36 to 52 atoms): 276 to 942 s each on 16 vCPUs (AMD EPYC, Intel Xeon).", "a film's r²SCAN+rVV10 relaxation in VASP, with steps from PET-MAD, 19 runs (36 to 52 atoms): 579 to 2,667 s each on 16 vCPUs (AMD EPYC, Intel Xeon).", "relaxations with the learned potential PET-MAD, 3 runs (36 to 52 atoms): 45 to 82 s each on 8 vCPUs (AMD EPYC, Intel Xeon).", "a film's single points in VASP, in r²SCAN+rVV10, r²SCAN, PBEsol and the LDA, with Bader's charges by critic2, 2 runs (36 to 52 atoms): 558 to 748 s each on 16 vCPUs (AMD EPYC).", "a film's r²SCAN+rVV10 single point in VASP, as a triplet (52 atoms): 2,393 s on 16 vCPUs (Intel Xeon).", "a film's one-shot HSE06 single point in VASP, after one in r²SCAN+rVV10, 2 runs (36 to 52 atoms): 393 to 518 s each on 16 vCPUs (AMD EPYC).", "a film's HSE06 single point in VASP, after one in r²SCAN+rVV10, 2 runs (36 to 52 atoms): 1,813 to 3,104 s each on 32 vCPUs (AMD EPYC).", "a crystal's single points in VASP, in r²SCAN+rVV10, r²SCAN, PBEsol and the LDA, with Bader's charges by critic2 (12 atoms): 222 s on 8 vCPUs (AMD EPYC).", "a crystal's one-shot HSE06 single point in VASP, after one in r²SCAN+rVV10, 3 runs (12 atoms): 152 to 197 s each on 8 vCPUs (AMD EPYC).", "a crystal's HSE06 single point in VASP, after one in r²SCAN+rVV10 (12 atoms): 718 s on 16 vCPUs (AMD EPYC).", "a crystal's single points in VASP, in r²SCAN+rVV10, r²SCAN, PBEsol and the LDA, with Bader's charges by critic2, 2 runs (12 atoms): 179 to 240 s each on 16 vCPUs (AMD EPYC).", "a crystal's HSE06 single point in VASP, after one in r²SCAN+rVV10, 2 runs (12 atoms): 1,148 to 1,197 s each on 32 vCPUs (AMD EPYC).", "a crystal's r²SCAN+rVV10 relaxation in VASP, with steps from PET-MAD, 2 runs (12 atoms): 330 to 446 s each on 8 vCPUs (Intel Xeon).", "a molecule's r²SCAN+rVV10 relaxation in VASP, and its single points in the other functionals (4 atoms): 344 s on 16 vCPUs (Intel Xeon)."]}